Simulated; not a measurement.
{"formula": "VO(SeO4)", "space_group": "C2/c", "property": "magnetic ordering temperature, exchange couplings and magnons", "method": {"name": "r²SCAN fit to collinear orders' energies, with a classical Monte Carlo", "program": "The DFT code and UppASD 6.0.2", "known_error": "On insulators in our tests, it came within a quarter of the measured ordering temperature for 8 of 17, and was mostly too high."}, "notes": ["These values belong to the calculated collinear order, which may well not be the real one, and another order would have others.", "The couplings are from the energies of collinear orders, with the relaxed crystal held. 20 runs were made, in cells of up to 28 atoms. The k-meshes have 60 to 128 points.", "The model leaves out anisotropy, which can hold a collinear order against a small gain.", "The Curie–Weiss temperature is much rougher than an ordering temperature, and can have the wrong sign where couplings compete.", "A coupling's neighbours are the number of such pairs that an atom of its first site has, on average.", "With the same couplings, quantum spins S would have mean-field and Curie–Weiss temperatures (S + 1)/S times as large as these classical ones.", "The remaining notes are on the crystal's structure and ground state.", "r²SCAN can choose the wrong magnetic order, or give one to a crystal that really has none."], "caution": "Some of these results are doubtful; see the notes after them.", "values": {"neel_temperature_K": null, "mean_field_temperature_K": null, "curie_weiss_temperature_K": 6.3, "model_keeps_the_order": false, "magnon_bandwidth_meV": null, "mean_spins_with_what_they_induce_μB": {"V": 1.0}, "chief_couplings": [{"pair": "V–V", "distance_Å": 3.53, "neighbours": 2, "spins": "parallel", "J_meV": 1.7}, {"pair": "V–V", "distance_Å": 5.29, "neighbours": 4, "spins": "opposed", "J_meV": -0.39}, {"pair": "V–V", "distance_Å": 5.3, "neighbours": 2, "spins": "opposed", "J_meV": -0.16}, {"pair": "V–V", "distance_Å": 5.3, "neighbours": 2, "spins": "opposed", "J_meV": 0.02}, {"pair": "V–V", "distance_Å": 6.52, "neighbours": 2, "spins": "parallel", "J_meV": -0.32}, {"pair": "V–V", "distance_Å": 7.06, "neighbours": 2, "spins": "parallel", "J_meV": 0.18}, {"pair": "V–V", "distance_Å": 7.26, "neighbours": 2, "spins": "opposed", "J_meV": 0.1}, {"pair": "V–V", "distance_Å": 7.26, "neighbours": 2, "spins": "opposed", "J_meV": 0.06}]}, "structure": {"cell": {"a": 7.436, "b": 7.559, "c": 7.055, "beta": 118.76}, "sites": [["V", "4a", 0, 0, 0], ["Se", "4e", 0, 0.3802, 0.25], ["O", "4e", 0, 0.9546, 0.25], ["O", "8f", 0.0149, 0.2602, 0.4523], ["O", "8f", 0.1955, 0.4832, 0.8413]], "relaxed_in": "r²SCAN", "starting_structure": "a calculated one from the Alexandria database"}, "ground_state": {"method": "r²SCAN", "program": "dft", "energy_above_hull_meV_per_atom": 124, "magnetic_order": "antiferromagnetic"}, "notes_on_the_results": {"notes": ["They are fitted to E = −Σ J e·e over pairs of unit vectors, so a positive J favours parallel spins. There are 10 couplings, out to 7.4 Å, which take in those of longer bonds. Of the couplings, 2 are too small to tell from none, and taken as none. The fit has no separate term for one bond within that reach, at 7.29 Å, so its coupling is either missing or taken in by others. The fit misses the energies by 0.01 meV per spin, where those energies span 4.3 meV per spin.", "All of one atom's couplings add up to: V +4.59 meV. In such a sum each counts as positive where it favours this order. In the model, parallel spins lie 1.5 meV per spin above this order, with the structure held.", "Cooled in UppASD, the model ends in a spiral or canted state, 0.12 meV per spin below this order. That gain is 4.9% of the cooled state's energy. In that state the V–V pairs at 5.29 Å that are opposed in this order have a mean cosine of −0.59, and the V–V pairs at 6.52 Å that are parallel in this order have a mean cosine of −0.31.", "In a classical Monte Carlo (UppASD) the cooled state orders at 9.2 K, against 19 K in mean field. Since that state isn't the collinear order that was calculated, neither of its temperatures is given as a value.", "The remaining notes are on the crystal's structure and ground state.", "Another structure of this formula, one built by analogy with a form of VSO₅, in space group Pnma, lies 27 meV per atom below the crystal.", "Without a U, the gap in r²SCAN of a compound with moments on an open d shell can be several times too narrow."]}, "run_times": {"this_property": ["r²SCAN single point, 20 runs (spin-polarised): from 9 s (14 atoms, 128 k-points) to 26 s (28 atoms, 64 k-points) on 16 vCPUs (AMD EPYC), summing to 6.3 min.", "UppASD, classical Heisenberg Monte Carlo temperature scan with the model's ground state (4 spins and 36 couplings per cell, supercells of some thousands of spins): 26 s on 16 vCPUs (Intel Xeon).", "Together these used 1.8 vCPU-hours."]}}